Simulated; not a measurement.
{"formula": "RhSn2", "space_group": "Cmce", "property": "Bader charges", "method": {"name": "r²SCAN, with Bader's analysis of the density", "program": "our DFT code", "known_error": "In our tests on over 100 crystals, our DFT code's and VASP's mean charges of an element differed by 0.01 e in the median, and by about 0.3 e at most, in perchlorates, where our DFT code's match a calculation with all the electrons."}, "notes": ["Sites are numbered by element in the order of the structure's list, and are given only where an element's atoms differ by 0.05 e or more.", "A Bader charge is not an oxidation state: in a salt it's usually smaller, and in an alloy it also counts how the atoms share the space.", "Our own script averages the atoms' charges, and gives any maximum of the density on a bond between two like atoms of a non-metal or metalloid to those atoms.", "Electrons between the atoms, as in an electride, count as an atom's unless the density has a maximum there.", "The values leave out spin–orbit coupling."], "values": {"mean_charges_e": {"Rh": -0.88, "Sn": 0.44}, "charges_of_unlike_sites_e": {"Sn1": 0.5, "Sn2": 0.38}, "mean_basin_volumes_Å3": {"Rh": 19.6, "Sn": 20.9}}, "structure": {"cell": {"a": 12.292, "b": 6.325, "c": 6.328}, "sites": [["Rh", "8d", 0.118, 0, 0], ["Sn", "8e", 0.25, 0.247, 0.25], ["Sn", "8f", 0, 0.1636, 0.6634]], "relaxed_in": "r²SCAN", "starting_structure": "a calculated one from the Materials Project"}, "ground_state": {"method": "r²SCAN", "program": "our DFT code", "energy_above_hull_meV_per_atom": 0, "magnetic_order": "none"}, "run_times": {"this_property": ["Our DFT code, r²SCAN single point with Bader charges (12 atoms, 360 k-points): 13 s on 16 vCPUs (AMD EPYC)."]}}